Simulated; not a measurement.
{"formula": "Y2IrGa3", "space_group": "Cm", "property": "plasma frequency and Fermi velocity", "method": {"name": "r²SCAN", "program": "The DFT code and BoltzTraP2 26.3.1", "known_error": "In our tests on 28 metals, its plasma frequencies missed the measured ones by 13% in the median and were mostly too high, most of all in the magnets Fe and FeSn, at 1.7 and 2.6 times the measured."}, "notes": ["BoltzTraP2 interpolated the bands from 485 irreducible k-points. The sums over the Fermi surface are at 300 K, without spin–orbit coupling. The plasma frequency is Drude's, unscreened. All electrons are taken to have one mean free path λ, which isn't calculated. Correlations that make electrons heavier are left out."], "structure": {"cell": {"a": 10.404, "b": 4.275, "c": 7.104, "beta": 131.51}, "sites": [["Y", "2a", 0, 0, 0], ["Y", "2a", 0.0975, 0, 0.6061], ["Ir", "2a", 0.3885, 0, 0.6092], ["Ga", "2a", 0.3805, 0, 0.2163], ["Ga", "2a", 0.7039, 0, 0.0017], ["Ga", "2a", 0.7186, 0, 0.4175]], "relaxed_in": "r²SCAN", "starting_structure": "a calculated one from the Alexandria database"}, "values": {"plasma_frequency_eV": 3.84, "rms_fermi_velocity_1e5_m_per_s": 4.4, "resistivity_times_mean_free_path_1e-16_ohm_m2": 16.0, "lowest_plasma_frequency_eV": 3.24, "highest_plasma_frequency_eV": 4.74, "resistivity_times_mean_free_path_along_best_axis_1e-16_ohm_m2": 11.4, "resistivity_times_mean_free_path_along_worst_axis_1e-16_ohm_m2": 20.6}, "ground_state": {"method": "r²SCAN", "program": "dft", "energy_above_hull_meV_per_atom": 36, "magnetic_order": "none"}, "notes_on_the_results": {"notes": ["The plasma frequency is 4.74 eV along b, 3.37 at 18° from the normal to the bc plane and 3.24 at 18° from c, with a root mean square of 3.84. On their own k-mesh, these sums have 0.58 states per eV and atom at the Fermi level.", "The resistivity times λ is 11.4 × 10⁻¹⁶ Ω m² along b, 19.3 at 15° from c and 20.6 at 15° from the normal to the bc plane, with a harmonic mean of 16.0."]}, "run_times": {"this_property": ["r²SCAN single point with band energies (6 atoms, 384 k-points, bands at 176 k-points): 33 s on 4 vCPUs (AMD EPYC).", "r²SCAN single point with band energies, 2 runs (6 atoms, 384 k-points): 15 s (bands at 320 k-points) and 18 s (bands at 485 k-points) on 16 vCPUs (AMD EPYC).", "BoltzTraP2, band interpolation and Boltzmann transport, 2 runs (6 atoms, 4 bands): 5 s (176 irreducible k-points) and 5 s (485 irreducible k-points) on 4 vCPUs (AMD EPYC).", "Together these used 12 vCPU-minutes."]}}